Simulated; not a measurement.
{"property": "formation energy and charge levels of a defect in a 2D semiconductor or insulator", "host": "monolayer MoSe₂ (2H)", "formula": "MoSe2", "defect": "the atoms of CH₂ on a site of Se", "symbol": "CH₂_Se", "series": ["Groups on a site of Se, in monolayer MoSe₂, with what is put in changing", "Monolayers with CH₂ on the site of an anion, with the host changing"], "method": "Plane-wave PAW DFT in our DFT code, on a free-standing monolayer that repeats only in its plane, with no symmetry and no vibrations. r²SCAN+rVV10 made 94 rough relaxations in a cell of 48 sites at one k-point, from different sites, remade bonds, random moves and net spins, and from the lowest neutral shapes among 120 relaxations in a learned potential. The search had no starts from the learned potential PET-MAD. In 3,051 other cases its starts gave a neutral form over 0.1 eV (4% of a typical gap) below the other first starts' in 1.0%, and such a form of another defect in 2.4%. That test covered only neutral states. r²SCAN+rVV10 relaxed the lowest few at each charge in the main cell of 108 sites at Γ, and HSE06, which has no dispersion here, relaxed the lowest few of those, and each charge's shape at the next. r²SCAN+rVV10 also tried HSE06's lowest. rev-vdW-DF2 relaxed only r²SCAN+rVV10's lowest, or failing that HSE06's. Each of these three functionals has its own lattice, which is held. Forces were brought under 0.025 eV/Å. The charges from −2 to +2 were tried. The screened hybrid is a single point on HSE06's structure. It is r²SCAN with a share of exact exchange that follows the sheet's calculated screening, from 6% at short range to 100% at long range. Spin–orbit coupling is only in the values that name it, which are single points with any moment along the normal. Each listed charge's lowest state in the main cell was tested by our DFT code's search for lower electronic states. A charged cell is corrected to a lone defect by our own form of the dielectric-slab correction (after Komsa and others, Phys. Rev. X 4, 031044), with r²SCAN+rVV10's static polarisabilities and the far atoms' potentials.", "lab_check_and_known_error": "This kind missed its lab check for levels, sites and ionisation energies, and passed it for the type of doping. The levels were measured by tunnelling in Mo and W dichalcogenides on substrates, while these sheets are free, and are themselves uncertain by 0.1 to 0.35 eV. With spin–orbit shifts added, HSE06's one-electron levels missed 21 measured depths by 0.30 eV on average (14% of the gap, against a mark of 10%), mostly by being shallower, and ordered 87% of clearly different pairs rightly. Its charge transition levels missed 12 by 0.29 eV (15%), the screened hybrid's by 0.27 (14%), and both ordered only 55% rightly. HSE06 had the measured type of doping in 24 of 26 cases, and the site, shape or spin in 10 of 14, some of them measured on thicker crystals, and two hosts' ionisation energies missed by 3% on average. Before doubtful measurements were set aside those were 25 of 29, 10 of 15 and, for three hosts, 6%. No formation energy was checked against a measurement. In r²SCAN+rVV10, and mostly in Mo and W dichalcogenides, a cell about twice as large moved formation energies and levels by 0.02 eV on average (under 1% of the mean energy or gap), though a shallow carrier's can move by 0.2. In that functional VASP repeated 49 formation energies to 0.02 eV on average (0.7% of their mean size), and 99 levels to under 0.01 eV (0.3% of the gap). In 59 cases from across this kind, a search with three times the starts found an HSE06 state that was over 0.1 eV lower (4% of a typical gap) at 10 of 195 charges, by up to 0.85 eV, though at none in a Mo or W dichalcogenide.", "definitions": "A defect counts as named while its guests stay near their sites and no other atom leaves its own by most of a bond. Other defects of the same atoms, such as swaps, weren't searched in full. Charge transition levels are thermodynamic, between the lowest shapes and spins found at each charge, and include the weakly screened energy of charging a sheet in vacuum. Of the band gaps, only the screened hybrid's and G₀W₀'s have that energy too, so a level just beyond another method's edge (a negative depth) can be inside a free sheet's gap. The screened hybrid's depths can be a few tenths of an eV too large, as its gap is mostly wider than G₀W₀'s and lacks spin–orbit coupling. A substrate or a dielectric would narrow the gap, and make donors and acceptors shallower. A carrier spreads over the cell if its mean weight on the outer half of the atoms is over 60% of that on all. A charge that is only such a carrier isn't counted, and a method that doesn't hold a charge has no value for its levels. A defect that is positive at mid-gap acts as a donor, and one that is negative as an acceptor, while a neutral one may still be a deep trap. There two charges are given where a level lies within 0.1 eV, and a neutral defect's spread carrier counts as given up. The screening length is 2π times the in-plane polarisability. One-electron levels are Kohn–Sham eigenvalues above that method's valence band, aligned by the far atoms with no charge correction. They're among the ten bands on either side of the last filled one, less those that spread over the cell. Without spin or spin–orbit coupling each holds two electrons. HSE06's solid reservoirs have r²SCAN+rVV10's cells, which are scaled to its own minimum unless they hold layers, chains or molecules. In a limit that is rich in one of the host's elements, the monolayer sets the other's, and no further compound is considered. A method in which the monolayer is unstable against its elements has no such limits. Heights count from the bent sheet, and nearest atoms are in Å from the defect's middle, with z along the normal. Moments are Hirshfeld's. A small v is a vacancy.", "notes": ["At the charge +2, r²SCAN+rVV10 didn't hold a further hole at the defect.", "At the charge +1, r²SCAN+rVV10 didn't hold a further hole at the defect.", "In HSE06 the level to the charge -2 lies well inside the conduction band, and isn't listed.", "In the screened hybrid the charge -1 is stable over less than 0.15 eV, which is within the method's error."], "host_values": {"lattice_constants_Å": {"HSE06": [3.281], "r²SCAN+rVV10": [3.304], "rev-vdW-DF2": [3.304]}, "bonds_in_HSE06_Å": {"Mo–Se": [2.51]}, "band_gap_eV": {"HSE06": 1.98, "screened hybrid": 2.44, "r²SCAN+rVV10": 1.57, "rev-vdW-DF2": 1.49, "r²SCAN+rVV10 with spin–orbit coupling": 1.46, "G₀W₀ from r²SCAN, on HSE06's structure": 2.18}, "valence_band_from_the_vacuum_eV": {"HSE06": -5.72, "screened hybrid": -5.99, "r²SCAN+rVV10": -5.58, "rev-vdW-DF2": -5.53, "r²SCAN+rVV10 with spin–orbit coupling": -5.48}, "static_screening_length_in_r²SCAN+rVV10_Å": 49.5, "carriers_trapped_by_the_perfect_sheet": {"about": "In the same cells and methods, the sheet with no defect was searched for a pair of holes or of electrons that traps itself, from joined atoms and broken bonds, and in HSE06 for a single carrier, from a few distortions. A positive depth means that they are lower trapped than in the band, and a negative one that the state is metastable. No barrier to trapping was calculated, and none of this was checked against a measurement.", "states": [{"carriers": "an electron", "structure_in_HSE06": "No bond is made or broken. The largest moment is 0.53 μB, on Mo.", "transition": "(0/-1)", "below_the_conduction_band_eV": {"HSE06": -0.29, "screened hybrid": -0.07}}]}, "formation_energy_eV_per_formula_unit": {"HSE06": -2.31, "r²SCAN+rVV10": -2.05, "rev-vdW-DF2": -1.85}}, "formation_energy_when_neutral_eV": {"from graphite, H₂ gas and solid Se (P3_121)": {"HSE06": 2.0, "r²SCAN+rVV10": 1.93, "rev-vdW-DF2": 1.89}, "on the two limits": "They are lower bounds, since a guest's own compounds with the host's elements may form first, which can raise them by several eV.", "Mo-rich, with C from graphite and H from H₂ gas": {"HSE06": 0.85, "r²SCAN+rVV10": 0.91, "rev-vdW-DF2": 0.97}, "Se-rich, with C from graphite and H from H₂ gas": {"HSE06": 2.0, "r²SCAN+rVV10": 1.93, "rev-vdW-DF2": 1.89}}, "charge_with_the_Fermi_level_at_mid_gap": {"HSE06": "0", "screened hybrid": "0", "r²SCAN+rVV10": "0", "rev-vdW-DF2": "0"}, "charges_stable_within_the_gap": {"HSE06": [0], "screened hybrid": [0, -1]}, "charge_transition_levels": [{"transition": "(0/-1)", "from_the_vacuum_eV": {"HSE06": -3.7, "screened hybrid": -3.69, "r²SCAN+rVV10": -3.77, "rev-vdW-DF2": -3.79, "r²SCAN+rVV10 with spin–orbit coupling": -3.76}, "above_the_valence_band_eV": {"HSE06": 2.03, "screened hybrid": 2.29, "r²SCAN+rVV10": 1.81, "rev-vdW-DF2": 1.75, "r²SCAN+rVV10 with spin–orbit coupling": 1.72}, "below_the_conduction_band_eV": {"HSE06": -0.05, "screened hybrid": 0.14, "r²SCAN+rVV10": -0.24, "rev-vdW-DF2": -0.25, "r²SCAN+rVV10 with spin–orbit coupling": -0.25}}], "agreement_of_the_methods": "HSE06, r²SCAN+rVV10 and rev-vdW-DF2 agree on the sign of the formation energy from the elements, and span 0.11 eV, or 6% of the largest. HSE06, screened hybrid, r²SCAN+rVV10 and rev-vdW-DF2 agree on its charge at mid-gap. From the vacuum, the 4 functionals' (0/-1) levels span 0.10 eV, or 5% of HSE06's gap.", "states": [{"charge": 0, "method": "HSE06", "net_spin_μB": 0, "structure": "One C lies 0.46 Å inwards and 0.15 Å sideways from a site of Se, with 2 H at 1.09 and 1.17 Å and 3 Mo at 2.14 (×2) and 2.30 Å. One H lies 0.93 Å sideways from a site of Se, with 1 C at 1.17 Å and 1 Mo at 1.84 Å. One H lies 0.56 Å outwards and 0.54 Å sideways from a site of Se, with 1 C at 1.09 Å.", "Bader_charges_e": ["C -0.78", "H -0.01", "H +0.07"], "one_electron_levels_in_the_gap_eV": {"HSE06": [], "r²SCAN+rVV10 with spin–orbit coupling": []}, "nearest_atoms": ["C 0.20 -0.12 1.15", "H -0.74 0.42 1.59", "H 0.54 -0.31 2.17", "Mo -1.51 0.87 -0.03", "Mo 0.07 -1.87 -0.07", "Mo 1.65 0.88 -0.07", "Se -3.19 -0.05 1.62", "Se -1.55 2.79 1.62", "Se 1.68 -2.84 1.60", "Se 3.30 -0.04 1.60", "Se 0.06 -0.03 -1.78", "Se 1.68 2.74 1.62", "Se -1.53 -2.83 1.62", "Mo -3.21 -1.93 -0.02", "Mo 0.07 3.75 -0.02", "Mo 3.35 -1.93 -0.04"], "next_states_found": [{"higher_by_eV": {"HSE06": 0.19}, "net_spin_μB": 0, "structure": "One C lies 0.46 Å inwards and 0.08 Å sideways from a site of Se, with 2 H at 1.09 and 1.15 Å and 3 Mo at 2.12 and 2.25 (×2) Å. One H lies 0.62 Å outwards and 0.26 Å sideways from a site of Se, with 1 C at 1.09 Å. One H lies 0.48 Å inwards and 1.07 Å sideways from a site of Se, with 1 C at 1.15 Å and 2 Mo at 2.02 Å."}]}, {"charge": -1, "method": "HSE06", "net_spin_μB": 1, "structure": "One C lies 0.42 Å inwards and 0.25 Å sideways from a site of Se, with 2 H at 1.09 and 1.17 Å and 3 Mo at 2.14 (×2) and 2.26 Å. One H lies 0.84 Å sideways from a site of Se, with 1 C at 1.17 Å and 1 Mo at 1.83 Å. One H lies 0.59 Å outwards and 0.65 Å sideways from a site of Se, with 1 C at 1.09 Å.", "largest_moments_μB": ["Mo 0.58", "Mo 0.17", "Mo 0.14", "Mo 0.10"], "Bader_charges_e": ["C -0.76", "H -0.02", "H +0.05"], "one_electron_levels_in_the_gap_eV": {"HSE06": ["1.18: up, filled, 69% on Mo, 27% on Se", "0.22: down, filled, 72% on Mo, 27% on Se"], "r²SCAN+rVV10 with spin–orbit coupling": ["1.23: filled"]}, "charge_correction_eV": 0.71, "nearest_atoms": ["C -0.20 -0.11 1.18", "H 0.74 0.43 1.61", "H -0.55 -0.32 2.20", "Mo 1.46 0.84 -0.03", "Mo -0.03 -1.84 -0.08", "Mo -1.60 0.89 -0.08", "Se 1.67 2.81 1.60", "Se 3.27 0.04 1.60", "Se -1.63 -2.81 1.60", "Se -3.24 -0.01 1.60", "Se -0.04 -0.03 -1.82", "Se -1.59 2.77 1.61", "Se 1.60 -2.77 1.61", "Mo -3.29 -1.90 -0.04", "Mo 0.02 3.78 -0.02", "Mo 3.29 -1.87 -0.02"]}], "lowest_neutral_shapes_of_the_search": [{"method": "r²SCAN+rVV10, roughly, in the small cell", "above_the_lowest_eV": 0.0, "net_spin_μB": 0, "structure": "One C lies 0.46 Å inwards and 0.16 Å sideways from a site of Se, with 2 H at 1.10 and 1.17 Å and 3 Mo at 2.16 (×2) and 2.31 Å. One H lies 0.92 Å sideways from a site of Se, with 1 C at 1.17 Å and 1 Mo at 1.86 Å. One H lies 0.56 Å outwards and 0.56 Å sideways from a site of Se, with 1 C at 1.10 Å."}, {"method": "r²SCAN+rVV10, roughly, in the small cell", "above_the_lowest_eV": 0.17, "net_spin_μB": 0, "structure": "One C lies 0.46 Å inwards and 0.07 Å sideways from a site of Se, with 2 H at 1.09 and 1.14 Å and 3 Mo at 2.13 and 2.26 (×2) Å. One H lies 0.62 Å outwards and 0.25 Å sideways from a site of Se, with 1 C at 1.09 Å. One H lies 0.47 Å inwards and 1.07 Å sideways from a site of Se, with 1 C at 1.14 Å and 2 Mo at 2.03 and 2.05 Å."}, {"method": "r²SCAN+rVV10, roughly, in the small cell", "above_the_lowest_eV": 0.3, "net_spin_μB": 0, "structure": "One C lies 0.59 Å inwards and 0.05 Å sideways from a site of Se, with 1 H at 1.09 Å and 3 Mo at 2.11 and 2.15 (×2) Å. One H lies 0.50 Å outwards from a site of Se, with 1 C at 1.09 Å. One H lies 0.08 Å from the sheet's middle plane, in a hollow, with 3 Mo at 1.88 Å."}], "run_times": ["r²SCAN+rVV10 single point in our DFT code (48 atoms): 16 s on 4 vCPUs (AMD EPYC).", "r²SCAN+rVV10 rough relaxations of the search, up to eight in turn, in our DFT code, 18 runs (50 atoms): 110 to 2,090 s each on 4 vCPUs (AMD EPYC, AMD EPYC 9755, Intel Xeon).", "relaxations with a learned potential, and not DFT (50 atoms): 10 s on one shared H100.", "r²SCAN+rVV10 single point in our DFT code, 5 runs (108 to 110 atoms): 47 to 198 s each on 16 vCPUs (AMD EPYC, AMD EPYC 9755, Intel Xeon 6975P-C, Intel Xeon Platinum 8488C).", "r²SCAN+rVV10 relaxation in our DFT code, 13 runs (110 atoms): 121 to 987 s each on 16 vCPUs (AMD EPYC 9755, Intel Xeon 6975P-C).", "HSE06 single point in our DFT code (108 atoms): 20 s on one H200.", "HSE06 relaxation in our DFT code, 6 runs (110 atoms): 15 to 54 s each on one H100.", "HSE06 search for a lower electronic state in our DFT code, 3 runs (110 atoms): 74 to 219 s each on one H100.", "r²SCAN+rVV10 search for a lower electronic state in our DFT code, 3 runs (110 atoms): 786 to 2,640 s each on 16 vCPUs (AMD EPYC 9755, Intel Xeon 6975P-C).", "screened hybrid single point in our DFT code (108 atoms): 43 s on one H200.", "screened hybrid single point with a search for a lower electronic state in our DFT code, 3 runs (110 atoms): 58 to 191 s each on one H100.", "rev-vdW-DF2 single point in our DFT code (108 atoms): 37 s on 16 vCPUs (AMD EPYC).", "rev-vdW-DF2 relaxation with a search for a lower electronic state in our DFT code, 3 runs (110 atoms): 180 to 347 s each on 16 vCPUs (AMD EPYC 9755, Intel Xeon 6975P-C).", "r²SCAN+rVV10 spin–orbit single point in our DFT code (108 atoms): 20 s on one H200.", "r²SCAN+rVV10 spin–orbit single point with a search for a lower electronic state in our DFT code, 3 runs (110 atoms): 26 to 60 s each on one H100."]}